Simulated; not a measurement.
{"formula": "Ni7GaSb2", "space_group": "I4/mmm", "property": "relaxed structure and formation energy", "method": {"name": "r²SCAN", "program": "dft", "known_error": "On compounds other than oxides and halides in our tests, it missed measured formation enthalpies by 0.06 eV per atom and volumes by 1.6% on average. Its competing phases and elements may have used any of our builds. Put on one zero, their energies agreed within 0.13 meV per atom in nine of ten, but about one magnetic run in fifty ended in another state."}, "notes": ["A learned potential took the relaxation's first steps, and DFT finished it. No distortion of lower symmetry was looked for, except any that an order of spins or orbitals brings, so the crystal may be unstable against one.", "The values with spin–orbit coupling rest on a further run, with no atom moved. All the others leave it out.", "The hull is built from a list of measured and predicted phases of these elements, in the same method. Most of those were relaxed by a learned potential and then loosely by DFT, which in a few left the potential's cell as it was.", "In our tests the cohesive energies of 22 transition metals missed by 0.4 eV per atom on average, and a compound carries its elements' errors in proportion.", "The states at the Fermi level are averaged over about 0.1 eV.", "A label such as Ni1 counts that element's sites, in the structure's order.", "Our list of phases has no other structure of this formula, so none was compared."], "structure": {"cell": {"a": 3.602, "c": 21.133}, "sites": [["Ni", "2a", 0, 0, 0], ["Ni", "4d", 0, 0.5, 0.25], ["Ni", "8g", 0, 0.5, 0.0804], ["Ga", "2b", 0, 0, 0.5], ["Sb", "4e", 0, 0, 0.1652]], "relaxed_in": "r²SCAN", "before_relaxation": {"source": "a calculated one from the Alexandria database", "space_group": "I4/mmm", "cell": {"a": 3.633, "c": 21.436}, "sites": [["Ni", "2a", 0, 0, 0], ["Ni", "4d", 0, 0.5, 0.25], ["Ni", "8g", 0, 0.5, 0.081], ["Ga", "2b", 0, 0, 0.5], ["Sb", "4e", 0, 0, 0.1653]]}}, "values": {"formation_energy_eV_per_atom": -0.134, "energy_above_hull_meV_per_atom": 79, "cohesive_energy_eV_per_atom": 4.18, "band_gap_eV": 0.0, "states_at_fermi_level_per_eV_per_atom": 0.53, "unenhanced_sommerfeld_coefficient_mJ_per_K2_per_mol_of_atoms": 1.26, "density_g_per_cm3": 8.77, "volume_Å3_per_atom": 13.71, "magnetic_order": "none", "formation_energy_with_spin_orbit_eV_per_atom": -0.132, "band_gap_with_spin_orbit_eV": 0.0, "states_at_fermi_level_with_spin_orbit_per_eV_per_atom": 0.54, "dimensions_of_bonding": 3, "is_polar": false, "nearest_neighbours_Å": {"Ni–Ga": 2.48, "Ni–Ni": 2.48, "Ni–Sb": 2.54}, "neighbours": {"Ni1": "8 Ni at 2.48 Å and 4 Ga at 2.55 Å [cuboctahedron]", "Ni2": "4 Sb at 2.54 Å and 4 Ni at 2.55 Å", "Ni3": "6 Ni (2 at 2.48 and 4 at 2.55 Å), 2 Ga at 2.48 Å and 2 Sb at 2.54 Å", "Ga": "12 Ni (8 at 2.48 and 4 at 2.55 Å) [cuboctahedron]", "Sb": "8 Ni at 2.54 Å [distorted cube]"}, "shortest_distances_of_other_pairs_Å": {"Ga–Ga": 3.6, "Sb–Sb": 3.6}, "lowest_mixture_of_other_formulas": [{"formula": "Ni3Ga", "space_group": "Pm-3m", "share_of_atoms": 0.4, "formation_energy_eV_per_atom": -0.278, "structure_is_from": "the Materials Project"}, {"formula": "NiSb", "space_group": "P6_3/mmc", "share_of_atoms": 0.4, "formation_energy_eV_per_atom": -0.255, "structure_is_from": "the Materials Project"}, {"formula": "Ni", "share_of_atoms": 0.2}], "energy_above_that_mixture_meV_per_atom": 79}, "notes_on_the_results": {"notes": ["The formation energy is relative to ferromagnetic fcc Ni, α-Ga and rhombohedral Sb.", "No lower state came from starting with parallel spins."]}, "run_times": {"relaxation_and_ground_state": ["The learned potential PET-OMat, first guess at the structure, which DFT may not use (10 atoms): 7 s on 4 vCPUs (AMD EPYC).", "r²SCAN single point, 5 runs (10 atoms): from 10 s (256 k-points, light settings) to 24 s (100 k-points, spin-polarised) on 4 vCPUs (Intel Xeon), summing to 98 s.", "r²SCAN relaxation (10 atoms, 288 k-points, 6 steps): 30 s on 4 vCPUs (Intel Xeon).", "r²SCAN relaxation (10 atoms, 675 k-points, 4 steps): 10 s on 16 vCPUs (Intel Xeon).", "r²SCAN single point with band energies (10 atoms, 324 k-points, bands at 157 k-points): 7 s on 16 vCPUs (AMD EPYC).", "r²SCAN single point with density of states (10 atoms, 144 k-points, 1,152-point k-mesh for the density of states): 19 s on 4 vCPUs (Intel Xeon).", "r²SCAN+SOC single point with density of states (10 atoms, 144 k-points, 1,152-point k-mesh for the density of states): 38 s on 16 vCPUs (Intel Xeon).", "Together these used 25 vCPU-minutes."]}}